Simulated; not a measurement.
{"formula": "GdAs", "space_group": "Fm-3m", "property": "relaxed structure and ground state", "method": {"name": "r²SCAN", "program": "ABINIT 10.8.3", "in_general": "The crystal is relaxed with density functional theory in ABINIT, a plane-wave PAW code, using r²SCAN, a meta-GGA functional, with spin. DFT starts from a learned potential's guess (PET-MAD or PET-OMat) where that lies near the starting structure, and from the starting structure too where the guess goes far. A few collinear magnetic orders are tried wherever a moment survives, and the relaxation keeps the starting symmetry unless such an order lowers it. All this is at 0 K, for perfectly ordered crystals, without zero-point energy, spin–orbit coupling, a Hubbard U or long-range dispersion forces. ABINIT's PAW files are the JTH set, which was made with PBE."}, "values": {"volume_Å3_per_atom": 25.65, "density_g_per_cm3": 7.51, "formation_energy_eV_per_atom": -1.729, "band_gap_eV": 0.0, "magnetic_order": "antiferromagnetic", "net_spin_moment_μB_per_formula_unit": 0.0, "largest_atomic_spin_moment_μB": 7.04}, "structure": {"cell": {"a": 5.898}, "sites": [["Gd", "4a", 0, 0, 0], ["As", "4b", 0.5, 0.5, 0.5]], "relaxed_in": "r²SCAN", "starting_structure": "a measured one from the Crystallography Open Database", "before_relaxation": {"space_group": "Fm-3m", "cell": {"a": 5.854}, "sites": [["Gd", "4a", 0, 0, 0], ["As", "4b", 0.5, 0.5, 0.5]]}}, "measured": ["Measured at an unlisted temperature: a = 5.854 Å (Wyckoff, Crystal Structures, volume 1, 1963; COD 9008637). The relaxed volume is 2.3% larger."], "notes_on_the_results": {"notes": ["Relaxed GdAs: space group Fm-3m, 2 atoms in the primitive cell, 25.65 Å³ per atom, 7.51 g/cm³", "Neighbours: Gd has 6 As at 2.95 Å [GdAs₆ octahedron]. As has 6 Gd at 2.95 Å.", "Formation energy: −1.729 eV per atom, from ferromagnetic hcp Gd (space group P6_3/mmc) and black As (space group Cmce, not its usual form).", "Magnetism: antiferromagnetic, with no net moment. Spins are opposed in half of the Gd–Gd pairs at 4.17 Å and in all at 5.90 Å. The spins form alternating (111) layers, 3.4 Å apart. The moments within atomic spheres, whose radii are about 0.4 of each atom's shortest bond and so grow with it, are Gd ±7.04 μB.", "This is the lowest state found from four collinear starts. On the structure relaxed from parallel spins, rougher runs with fewer k-points give the states these energies in meV per Gd, by the share of Gd–Gd pairs that are opposed: this order (half at 4.17 Å and all at 5.90 Å), −5.8; parallel, 0; 2/3 at 4.17 Å and 1/3 at 5.90 Å, +0.6; 2/3 at 4.17 Å and none at 5.90 Å, +2.0. With each relaxed and with the full k-points, this state lies 5.6 meV per Gd below parallel spins.", "Band gap (r²SCAN): none, as the valence and conduction bands overlap, by at least 0.39 eV. The density of states at the Fermi level, averaged over about 0.1 eV, is 0.07 per eV per atom."]}, "run_times": {"this_calculation": ["ABINIT, r²SCAN single point, 7 runs (spin-polarised, light settings): from 52 s (2 atoms, 5×5×5 k-mesh) to 13 min (4 atoms, 512 k-points) on 16 vCPUs, summing to 41 min.", "The learned potential PET-OMat, finite-difference Hessian to precondition DFT's relaxation, 3 runs: from 7 s (4 atoms) to 9 s (2 atoms) on 4 vCPUs (AMD EPYC), summing to 24 s.", "ABINIT, r²SCAN relaxation, 4 runs (spin-polarised, 3 steps): from 5.0 min (2 atoms, 1,024 k-points) to 1.8 h (4 atoms, 1,372 k-points) on 16 vCPUs, summing to 2.2 h.", "ABINIT, r²SCAN single point with band energies (4 atoms, 1,372 k-points, bands at 550 k-points, spin-polarised): 52 min on 16 vCPUs (Intel Xeon).", "Together these used 60 vCPU-hours."]}}